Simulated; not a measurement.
{"formula": "Ti6Rh2Al", "space_group": "C2/m", "property": "magnetic ground state among collinear orders", "method": {"name": "r²SCAN", "program": "dft", "known_error": "On metals with no moment on V to Ni or in an f shell in our tests, it told rightly whether a magnet has a net moment or is an antiferromagnet in 4 of 7, gave moments to 7 of 18 that have no magnetic order, and made weak magnets' moments several times too large. Its competing phases and elements may have used any of our builds. Put on one zero, their energies agreed within 0.13 meV per atom in nine of ten, but about one magnetic run in fifty ended in another state."}, "notes": ["The moments are spins alone, and a site's is that within a sphere whose radius is about 0.4 of its atom's shortest bond.", "A label such as Ti1 counts that element's sites, in the structure's order.", "r²SCAN can give a metal moments that are too large, or that the real one lacks, and can choose the wrong order."], "caution": "Some of these results are doubtful; see the notes after them.", "values": {"magnetic_order": "ferromagnetic", "kind_of_order_is_decided_in_this_method": false, "net_moment_μB_per_formula_unit": 2.39, "magnetisation_T": 0.2, "site_moments_μB": {"Ti1": 0.29, "Ti2": 0.55, "Ti3": 0.09, "Rh": -0.07}, "spin_polarisation_at_fermi_level_percent": -2, "list_of_orders": [{"order": "parallel spins", "energy_meV_per_magnetic_atom": 0}, {"order": "spins opposed in none of the Ti2–Ti2 pairs at 2.66 Å, none of the Ti1–Ti1 pairs at 3.47 Å and all of the Ti1–Ti2 pairs at 4.18 Å", "energy_meV_per_magnetic_atom": 0.4}, {"order": "spins opposed in none of the Ti2–Ti2 pairs at 2.66 Å, all of the Ti1–Ti1 pairs at 3.47 Å and all of the Ti1–Ti2 pairs at 4.18 Å", "energy_meV_per_magnetic_atom": 1.2}]}, "structure": {"cell": {"a": 9.961, "b": 3.161, "c": 9.493, "beta": 109.07}, "sites": [["Ti", "4i", 0.0108, 0, 0.3213], ["Ti", "4i", 0.3213, 0, 0.1123], ["Ti", "4i", 0.3306, 0, 0.4346], ["Rh", "4i", 0.3328, 0, 0.779], ["Al", "2a", 0, 0, 0]], "relaxed_in": "r²SCAN", "starting_structure": "a calculated one from the Alexandria database"}, "ground_state": {"method": "r²SCAN", "program": "dft", "energy_above_hull_meV_per_atom": 86}, "notes_on_the_results": {"notes": ["By their coarse meshes of k-points, the list's energies can be several meV off.", "The polarisation is averaged over about 0.1 eV, and is negative since it favours the minority spin.", "The magnetic order is undecided, since the lowest states are too close to rank with confidence. One of them has opposed spins and no net moment, and the values are for another.", "This is the lowest state found from 28 collinear starts. The list's distances and energies, per magnetic atom, are from rougher runs with fewer k-points, on the structure relaxed from parallel spins. With the full k-points, and relaxed only where that promised a gain, the best other state lies 1.3 meV per magnetic atom higher. The list leaves out further states, from +2.1 up. The atoms that count as magnetic here are 2/3 of the Ti."]}}